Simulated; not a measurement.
{"formula": "Ti6Fe7Al16", "space_group": "Fm-3m", "property": "relaxed structure and formation energy", "method": {"name": "r²SCAN", "program": "dft", "known_error": "On magnetic metals in our tests, it missed measured formation enthalpies by 0.08 eV per atom and volumes by 2% on average. Its competing phases and elements may have used any of our builds. Put on one zero, their energies agreed within 0.13 meV per atom in nine of ten, but about one magnetic run in fifty ended in another state."}, "notes": ["A learned potential took the relaxation's first steps, and DFT finished it. No distortion of lower symmetry was looked for, except any that an order of spins or orbitals brings, so the crystal may be unstable against one.", "The hull is built from a list of measured and predicted phases of these elements, in the same method. Most of those were relaxed by a learned potential and then loosely by DFT, which in a few left the potential's cell as it was.", "In our tests the cohesive energies of 22 transition metals missed by 0.4 eV per atom on average, and a compound carries its elements' errors in proportion.", "The states at the Fermi level are averaged over about 0.1 eV.", "A label such as Fe1 counts that element's sites, in the structure's order.", "The formation energy is relative to ω-Ti (lower in r²SCAN than its usual form), ferromagnetic bcc Fe and fcc Al.", "Our list of phases has no other structure of this formula, so none was compared.", "The relaxed crystal is itself among the listed phases, one from the Materials Project.", "r²SCAN puts the magnetic metals Cr, Fe and Co too low in energy beside many of their compounds, so one that has been made can seem unstable, most of all where that element is among its competing phases. In our tests, the formation energies of CoSb, Co₂P, Zr₂Co, HfCo₂, FeGe, FeSi and Cr₃Si lay about 0.1 to 0.2 eV per atom above measured ones, but those of Pt's alloys with Cr or Fe (CrPt₃, FePt, FePt₃ and Fe₃Pt) lay about as far below.", "r²SCAN can give a metal moments that are too large, or that the real one lacks, and can choose the wrong order."], "caution": "Some of these results are doubtful; see the notes after them.", "structure": {"cell": {"a": 11.856}, "sites": [["Ti", "24e", 0.2953, 0, 0], ["Fe", "4a", 0, 0, 0], ["Fe", "24d", 0, 0.25, 0.25], ["Al", "32f", 0.1188, 0.1188, 0.1188], ["Al", "32f", 0.3408, 0.3408, 0.3408]], "relaxed_in": "r²SCAN", "before_relaxation": {"source": "a calculated one from the Materials Project", "space_group": "Fm-3m", "cell": {"a": 11.85}, "sites": [["Ti", "24e", 0.2922, 0, 0], ["Fe", "4a", 0, 0, 0], ["Fe", "24d", 0, 0.25, 0.25], ["Al", "32f", 0.1198, 0.1198, 0.1198], ["Al", "32f", 0.342, 0.342, 0.342]]}}, "values": {"formation_energy_eV_per_atom": -0.329, "energy_above_hull_meV_per_atom": 51, "cohesive_energy_eV_per_atom": 4.41, "band_gap_eV": 0.0, "states_at_fermi_level_per_eV_per_atom": 0.46, "unenhanced_sommerfeld_coefficient_mJ_per_K2_per_mol_of_atoms": 1.09, "density_g_per_cm3": 4.42, "volume_Å3_per_atom": 14.37, "magnetic_order": "ferrimagnetic", "kind_of_order_is_decided_in_this_method": true, "net_moment_μB_per_formula_unit": 3.35, "dimensions_of_bonding": 3, "is_polar": false, "nearest_neighbours_Å": {"Fe–Al": 2.43, "Ti–Al": 2.72}, "neighbours": {"Ti": "8 Al (4 at 2.72 and 4 at 2.89 Å), 4 Fe at 3.01 Å and 4 Ti at 3.43 Å", "Fe1": "8 Al at 2.44 Å [cube]", "Fe2": "8 Al (4 at 2.43 and 4 at 2.61 Å) and 4 Ti at 3.01 Å [icosahedron]", "Al1": "4 Fe (1 at 2.44 and 3 at 2.61 Å), 6 Al (3 at 2.72 and 3 at 2.82 Å) and 3 Ti at 2.89 Å", "Al2": "3 Fe at 2.43 Å, 6 Al (3 at 2.72 and 3 at 3.05 Å) and 3 Ti at 2.72 Å [icosahedron]"}, "lowest_mixture_of_other_formulas": [{"formula": "TiAl2", "space_group": "I4_1/amd", "share_of_atoms": 0.569, "formation_energy_eV_per_atom": -0.471, "structure_is_from": "the Materials Project"}, {"formula": "TiFe6Al6", "space_group": "Immm", "share_of_atoms": 0.224, "formation_energy_eV_per_atom": -0.294, "structure_is_by_analogy": true}, {"formula": "Fe2Al", "space_group": "P-3m1", "share_of_atoms": 0.207, "formation_energy_eV_per_atom": -0.227, "structure_is_from": "Alexandria"}], "energy_above_that_mixture_meV_per_atom": 51}, "notes_on_the_results": {"notes": ["A non-collinear magnetic order, of which none was calculated, is likely to be lower.", "In its magnetic order, a distortion strains the crystal by up to 0.8% and shifts atoms by up to 0.05 Å, which is averaged out in the structure that is given."]}, "run_times": {"relaxation_and_ground_state": ["The learned potential PET-OMat, first guess at the structure, which DFT may not use (29 atoms): 11 s on 4 vCPUs (AMD EPYC).", "r²SCAN single point, 27 runs: from 13 s (29 atoms, 5×5×5 k-mesh, light settings) to 3.7 min (29 atoms, 6×6×6 k-mesh, spin-polarised) on 4 vCPUs, summing to 25 min.", "r²SCAN single point, 8 runs (spin-polarised, light settings): from 16 s (29 atoms, 5×5×5 k-mesh) to 36 s (58 atoms, 64 k-points) on 16 vCPUs (AMD EPYC), summing to 3.2 min.", "r²SCAN single point (29 atoms, 5×5×5 k-mesh, spin-polarised, light settings): 3 s on one H100 GPU.", "r²SCAN relaxation, 4 runs (29 atoms, 5×5×5 k-mesh, spin-polarised): from 13 s (6 steps) to 39 s (7 steps) on 16 vCPUs (AMD EPYC), summing to 1.9 min.", "r²SCAN relaxation (58 atoms, 64 k-points, spin-polarised, 7 steps): 9 s on one H100 GPU.", "r²SCAN relaxation (29 atoms, 5×5×5 k-mesh, spin-polarised, 9 steps): 72 s on 4 vCPUs (AMD EPYC 9R45).", "r²SCAN single point with band energies (29 atoms, 6×6×6 k-mesh, bands at 59 k-points, spin-polarised): 57 s on 16 vCPUs (AMD EPYC).", "Together these used 3.4 vCPU-hours and 12 s of an H100."]}}